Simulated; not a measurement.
{"formula": "Au6ZnGe", "space_group": "I4/mmm", "property": "orbital make-up of the electronic states", "method": {"name": "r²SCAN, with Löwdin's projections of the states", "program": "our DFT code", "known_error": "In our tests on 61 crystals, our DFT code and VASP agreed within 0.05 eV on a centre and 1 point on a share nine times in ten, but another choice of orbitals often changes a share by 10 to 60% of itself, and typically moves a centre by 0.1 eV, or by 0.3 for an early metal's d and 0.7 for a metal's p."}, "notes": ["Our DFT code projects the states on free atoms' orbitals, made orthogonal by Löwdin's method, and our own script averages over energy, so counts and shares are approximate.", "A shell's centre is the mean energy of the middle 80% of its filled states, over all its element's atoms, and its marks are the means around their 10% and 90% points. Its count includes its share of the bonds, so a formally empty shell has one too.", "In our tests against measurement (in arXiv:1505.05245 and arXiv:2007.11150), r²SCAN put the d states of Zn and Cd 1.6 to 3.2 eV too high.", "Energies are from the Fermi level, and states are counted down to −12 eV, or −17 for Zn 3d, Ge 4s and Ge 4p. A shell may have gaps between its marks, so its centre is a mean and needn't be a level. Weight in a distant band can pull a mark far out, and the centre too.", "Densities of states are of both spins, and are converged to about 5%, except beside narrow peaks and in dips. Those at the Fermi level are averaged over about 0.1 eV, so beside a steep edge they take in its tail.", "These states are calculated without spin–orbit coupling, which would split Au 5d."], "caution": "Some of these results are doubtful; see the notes after them.", "structure": {"cell": {"a": 4.968, "c": 11.334}, "sites": [["Au", "4e", 0, 0, 0.2434], ["Au", "8g", 0, 0.5, 0.1222], ["Zn", "2a", 0, 0, 0], ["Ge", "2b", 0, 0, 0.5]], "relaxed_in": "r²SCAN", "starting_structure": "a calculated one from the Alexandria database"}, "values": {"filled_shells": {"Au 5d": {"electrons_per_atom": 9.7, "centre_eV": -4.5, "lower_mark_eV": -6.3, "upper_mark_eV": -2.7}, "Zn 3d": {"electrons_per_atom": 10.0, "centre_eV": -7.64, "lower_mark_eV": -7.8, "upper_mark_eV": -6.7}, "Ge 4s": {"electrons_per_atom": 1.8, "centre_eV": -7.91, "lower_mark_eV": -10.6, "upper_mark_eV": -1.2}, "Ge 4p": {"electrons_per_atom": 2.8, "centre_eV": -4.22, "lower_mark_eV": -7.5, "upper_mark_eV": -0.7}}, "states_at_the_fermi_level_per_eV_per_atom": 0.29, "mean_states_per_eV_per_atom_in_ranges_from_the_fermi_level": {"−1.5 to 0 eV": 0.33, "−0.3 to 0 eV": 0.27, "0 to 0.3 eV": 0.3, "0 to 1.5 eV": 0.26}, "shares_at_the_fermi_level_percent": {"Au 5d": 21, "Ge 4p": 18, "Ge 4s": 2, "the rest": 59}, "states_at_the_fermi_level_per_eV_per_atom_of_its_element": {"Au 5d": 0.084, "Zn 3d": 0.008, "Ge 4s": 0.036, "Ge 4p": 0.42}}, "ground_state": {"method": "r²SCAN", "program": "our DFT code", "energy_above_hull_meV_per_atom": 86, "magnetic_order": "none"}, "notes_on_the_results": {"notes": ["Within 1.5 eV of the Fermi level the density of states, per eV and atom and averaged over about 0.1 eV, is highest (0.36) at −0.80 eV. Within 1.5 eV of the Fermi level it is lowest (0.20) at +1.15 eV.", "The rest of the states lies in shells that aren't named, such as most elements' outer s, or in no orbital, as between the atoms. At the Fermi level it is so large that the named shells are a poor description. Most metals' empty p shells aren't projected on, so their neighbours' counts and shares take in part of that weight.", "The remaining notes are on the crystal's structure and ground state.", "The crystal's relaxation began in space group Fmmm with 8 atoms in the primitive cell, and ended within 0.03 Å of the higher symmetry of space group I4/mmm."]}, "run_times": {"this_property": ["Our DFT code, r²SCAN single point with density of states (8 atoms, 8×8×8 k-mesh, 15×15×15 k-mesh for the density of states): 25 s on 16 vCPUs (AMD EPYC)."]}}